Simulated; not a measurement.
{"series": "Defects on O's site in ordered InGaZnO4, at a charge of 0, as scatterers of heat", "what_changes": "the guest", "about": "These values are gathered from the members' own records, and the series may have further members that aren't given here. A pair of members is compared in the methods that have both. The methods disagree on it if two put it in opposite orders, each by more than any stated margin, and it's otherwise too close to tell if one is within that margin. Signs are counted likewise. A percentage is null where the mean size is within the margin. Agreement between methods doesn't show that they're right.", "quantities": [{"quantity": "the thermal resistivity that 1e20 defects per cm³ add at 300 K, in m K/kW", "methods_and_checks": ["Each value is from VASP's force constants in that method, our T-matrix for one defect, and phono3py's Boltzmann equation, with our own sum over the three lowest branches. HSE06 and PBEsol take part of their force constants from r²SCAN, so the three aren't independent. Scattering by free carriers is left out, and for dopants that give them the measured added resistivity is typically four times r²SCAN's. For other impurities r²SCAN's is typically off by a factor of 1.6, either way. Both missed our pass mark of 1.5. Defects nearly always lower the conductivity, so the tally of signs says little here."], "members": [{"member": "a vacancy, at 3a (0, 0, 0.0973)", "r²SCAN": 6.06, "HSE06": 5.99, "PBEsol": 6.68}, {"member": "a vacancy, at 3a (0, 0, 0.3548)", "r²SCAN": 10.5, "HSE06": 9.64, "PBEsol": 13.4}, {"member": "a vacancy, at 3a (0, 0, 0.507)", "r²SCAN": 15.9, "HSE06": 14.8, "PBEsol": 18.9}, {"member": "a vacancy, at 3a (0, 0, 0.9232)", "r²SCAN": 16.2, "HSE06": 15.3, "PBEsol": 20.0}, {"member": "N", "note": "It's at 3a (0, 0, 0.0973).", "r²SCAN": 0.781, "HSE06": 0.619, "PBEsol": 1.6}, {"member": "S", "note": "It's at 3a (0, 0, 0.3548).", "r²SCAN": 5.37, "HSE06": 5.51, "PBEsol": 5.69}, {"member": "As", "note": "It's at 3a (0, 0, 0.3548).", "r²SCAN": 28.3, "HSE06": 27.7, "PBEsol": 28.6}, {"member": "Se", "note": "It's at 3a (0, 0, 0.3548).", "r²SCAN": 10.6, "HSE06": 10.8, "PBEsol": 11.5}], "agreement": {"all methods": {"on_each_member's_sign": {"agree": 8, "disagree": 0}, "on_each_pair's_order": {"agree": 27, "disagree": 1}}, "HSE06 against r²SCAN": {"on_each_member's_sign": {"agree": 8, "disagree": 0}, "on_each_pair's_order": {"agree": 28, "disagree": 0}, "mean_difference": -0.419, "mean_absolute_difference_as_percent_of_the_mean_size": 4.3, "mean_absolute_difference_in_changes_between_members_as_percent_of_their_mean_size": 6.2}, "PBEsol against r²SCAN": {"on_each_member's_sign": {"agree": 8, "disagree": 0}, "on_each_pair's_order": {"agree": 27, "disagree": 1}, "mean_difference": 1.58, "mean_absolute_difference_as_percent_of_the_mean_size": 13.5, "mean_absolute_difference_in_changes_between_members_as_percent_of_their_mean_size": 16.2}}}, {"quantity": "the fall in the conductivity, as a mean over directions, at 300 K with 1e20 defects per cm³, in per cent", "methods_and_checks": ["Each value is from VASP's force constants in that method, our T-matrix for one defect, and phono3py's Boltzmann equation, with our own sum over the three lowest branches. HSE06 and PBEsol take part of their force constants from r²SCAN, so the three aren't independent. Scattering by free carriers is left out, and for dopants that give them the measured added resistivity is typically four times r²SCAN's. For other impurities r²SCAN's is typically off by a factor of 1.6, either way. Both missed our pass mark of 1.5. Defects nearly always lower the conductivity, so the tally of signs says little here."], "members": [{"member": "a vacancy, at 3a (0, 0, 0.0973)", "r²SCAN": 13.0, "HSE06": 13.2, "PBEsol": 13.5}, {"member": "a vacancy, at 3a (0, 0, 0.3548)", "r²SCAN": 20.6, "HSE06": 19.7, "PBEsol": 23.8}, {"member": "a vacancy, at 3a (0, 0, 0.507)", "r²SCAN": 28.1, "HSE06": 27.3, "PBEsol": 30.6}, {"member": "a vacancy, at 3a (0, 0, 0.9232)", "r²SCAN": 28.5, "HSE06": 28.1, "PBEsol": 31.8}, {"member": "N", "note": "It's at 3a (0, 0, 0.0973).", "r²SCAN": 1.9, "HSE06": 1.6, "PBEsol": 3.6}, {"member": "S", "note": "It's at 3a (0, 0, 0.3548).", "r²SCAN": 11.7, "HSE06": 12.3, "PBEsol": 11.7}, {"member": "As", "note": "It's at 3a (0, 0, 0.3548).", "r²SCAN": 41.1, "HSE06": 41.3, "PBEsol": 40.0}, {"member": "Se", "note": "It's at 3a (0, 0, 0.3548).", "r²SCAN": 20.7, "HSE06": 21.5, "PBEsol": 21.1}], "agreement": {"margin": 1.0, "all methods": {"on_each_member's_sign": {"agree": 8, "disagree": 0}, "on_each_pair's_order": {"agree": 25, "disagree": 1, "too_close_to_tell": 2}}, "HSE06 against r²SCAN": {"on_each_member's_sign": {"agree": 8, "disagree": 0}, "on_each_pair's_order": {"agree": 25, "disagree": 0, "too_close_to_tell": 3}, "mean_difference": -0.075, "mean_absolute_difference_as_percent_of_the_mean_size": 2.5, "mean_absolute_difference_in_changes_between_members_as_percent_of_their_mean_size": 5.3}, "PBEsol against r²SCAN": {"on_each_member's_sign": {"agree": 8, "disagree": 0}, "on_each_pair's_order": {"agree": 26, "disagree": 0, "too_close_to_tell": 2}, "mean_difference": 1.31, "mean_absolute_difference_as_percent_of_the_mean_size": 7.7, "mean_absolute_difference_in_changes_between_members_as_percent_of_their_mean_size": 13.4}}}, {"quantity": "the guest's mean stiffness against being moved alone, as a change in per cent from that of the atom that it replaces", "methods_and_checks": ["Each value is from VASP's force constants in that method, our T-matrix for one defect, and phono3py's Boltzmann equation, with our own sum over the three lowest branches. HSE06 and PBEsol take part of their force constants from r²SCAN, so the three aren't independent. Scattering by free carriers is left out, and for dopants that give them the measured added resistivity is typically four times r²SCAN's. For other impurities r²SCAN's is typically off by a factor of 1.6, either way. Both missed our pass mark of 1.5."], "members": [{"member": "N", "note": "It's at 3a (0, 0, 0.0973).", "r²SCAN": 9.0, "HSE06": 10.0, "PBEsol": 10.0}, {"member": "S", "note": "It's at 3a (0, 0, 0.3548).", "r²SCAN": 6.0, "HSE06": 5.0, "PBEsol": 6.0}, {"member": "As", "note": "It's at 3a (0, 0, 0.3548).", "r²SCAN": -5.0, "HSE06": -9.0, "PBEsol": -6.0}, {"member": "Se", "note": "It's at 3a (0, 0, 0.3548).", "r²SCAN": 7.0, "HSE06": 7.0, "PBEsol": 7.0}], "agreement": {"margin": 2.0, "all methods": {"on_each_member's_sign": {"agree": 4, "disagree": 0}, "on_each_pair's_order": {"agree": 4, "disagree": 0, "too_close_to_tell": 2}}, "HSE06 against r²SCAN": {"on_each_member's_sign": {"agree": 4, "disagree": 0}, "on_each_pair's_order": {"agree": 4, "disagree": 0, "too_close_to_tell": 2}, "mean_difference": -1.0, "mean_absolute_difference_as_percent_of_the_mean_size": 22.2, "mean_absolute_difference_in_changes_between_members_as_percent_of_their_mean_size": 37.2}, "PBEsol against r²SCAN": {"on_each_member's_sign": {"agree": 4, "disagree": 0}, "on_each_pair's_order": {"agree": 4, "disagree": 0, "too_close_to_tell": 2}, "mean_difference": 0.0, "mean_absolute_difference_as_percent_of_the_mean_size": 7.4, "mean_absolute_difference_in_changes_between_members_as_percent_of_their_mean_size": 14.0}}}]}